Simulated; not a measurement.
{"formula": "BaAg2Te2", "space_group": "Pnma", "property": "refractive index and optical absorption", "method": {"name": "r²SCAN+rVV10 by independent particles, moved to HSE06's gap, without excitons, local fields, phonons or spin–orbit coupling", "program": "our DFT code", "known_error": "In our tests on 54 crystals with direct gaps over 1.2 eV, it missed the refractive index measured below the gap by 3% on average, while Abbe numbers were about a quarter too high, and absorption near the edge was often only half the measured."}, "notes": ["If p, d or f levels of Te form a band edge, spin–orbit coupling mixes them, which can shrink the spread between polarisations.", "The onsets share the error of HSE06's gap. In our tests on 80 compounds of Cu or Ag, HSE06 missed the measured gap by 0.35 eV on average, and was usually too narrow.", "The remaining notes are on the crystal's structure and ground state.", "r²SCAN+rVV10 puts Cu's and Ag's filled d levels too high, so such a compound's gap is typically 0.6 to 1.1 eV too narrow, and can close.", "With spin–orbit coupling a gap in r²SCAN+rVV10 is usually too narrow, so it needn't be nearer the real one than the gap without."], "caution": "Some of these results are doubtful; see the notes after them.", "structure": {"cell": {"a": 10.908, "b": 4.602, "c": 11.824}, "sites": [["Ag", "4c", 0.0566, 0.25, 0.0816], ["Ag", "4c", 0.0574, 0.25, 0.5475], ["Ba", "4c", 0.2543, 0.25, 0.8066], ["Te", "4c", 0.3149, 0.25, 0.5196], ["Te", "4c", 0.4794, 0.25, 0.1886]], "relaxed_in": "r²SCAN+rVV10", "starting_structure": "a calculated one from the Materials Project"}, "values": {"refractive_index_at_long_wavelengths": 2.97, "electronic_permittivity": 8.81, "refractive_index_at_589_nm": 3.53, "refractive_index_at_589_nm_by_polarisation": {"along a": 3.54, "along b": 3.22, "along c": 3.83}, "birefringence_at_long_wavelengths": 0.144, "birefringence_at_589_nm": 0.613, "abbe_number": null, "onset_of_direct_absorption_at_1_per_μm_eV": 1.52, "onset_above_band_gap_eV": 0.05, "onset_of_direct_absorption_at_10_per_μm_eV": 2.09, "direct_absorption_at_589_nm_per_μm": 11, "efficiency_of_an_ideal_solar_cell_0.5_μm_thick_by_direct_absorption_percent": 30.5}, "ground_state": {"method": "r²SCAN+rVV10", "program": "our DFT code", "energy_above_hull_meV_per_atom": 0, "magnetic_order": "none"}, "notes_on_the_results": {"notes": ["Every transition is moved up by 0.37 eV, which makes the least direct gap 1.47 eV, as in HSE06. That is also its band gap.", "The transition across r²SCAN+rVV10's least direct gap, at Γ, is allowed: its Kane energy 2|p|²/m is 1.74 eV, as a mean over polarisations (0.00 along a, 5.2 along b and 0.00 along c).", "Some polarisation reaches 1 per μm at 1.47 eV, and at 1.80 eV all of them do, a spread of 0.33 eV. By axis, it is first reached at 1.80 eV along a, 1.47 eV along b and 1.75 eV along c.", "Up to 8 eV, the mean ε₂, smoothed, has a peak of 13 at 3.5 eV.", "Light of 589 nm lies above the direct gap, so the index there is the real part of a complex one, which we haven't tested and which can change fast with the wavelength. The mean index rises by 0.0860 from 656 to 486 nm, for an Abbe number of 29.3, which doesn't count, since the crystal absorbs at or near those wavelengths.", "Sunlight (AM1.5G) offers 30.0 mA/cm² above the band gap of 1.47 eV, of which a film 500 nm thick on a mirror, with no reflection at its front, absorbs 28.3. With only the radiative loss of a perfect absorber with that gap, a film's efficiency would be 30.5%.", "Spin–orbit coupling, which is left out, narrows the least direct gap by 0.16 eV, and may move the onsets by as much.", "The remaining notes are on the crystal's structure and ground state.", "An estimate puts this formula's other structure higher. It rests on a stored DFT result in VASP's r²SCAN+rVV10, shifted by a fit to the scale of our DFT code's r²SCAN+rVV10. Only the shift depends on a structure that a learned potential relaxed.", "The ground state's band edges weren't searched for again with spin–orbit coupling, so its gap with that may be too wide."]}, "run_times": {"this_property": ["Our DFT code, HSE06 single point (20 atoms, 32 k-points): 24 s on 32 vCPUs (AMD EPYC).", "Our DFT code, r²SCAN+rVV10 single point with independent-particle optics (20 atoms, 36 k-points, 124 empty bands): 8.1 min on 16 vCPUs (AMD EPYC).", "Our DFT code, r²SCAN+rVV10 single point with independent-particle optics (20 atoms, 36 k-points, 1 k-point for the optics, 52 empty bands): 66 s on 4 vCPUs (AMD EPYC).", "Together these used 2.4 vCPU-hours."]}}